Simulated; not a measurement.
{"series": "SiCl3* → SiCl2* + Cl* on δ-Ni₂Si(100)", "what_changes": "the layer that covers the face", "about": "These values are gathered from the members' own records, and the series may have further members that aren't given here. A pair of members is compared in the methods that have both. The methods disagree on it if two put it in opposite orders, each by more than any stated margin, and it's otherwise too close to tell if one is within that margin. Signs are counted likewise. A percentage is null where the mean size is within the margin. Agreement between methods doesn't show that they're right.", "quantities": [{"quantity": "the top above the reactants, in eV", "methods_and_checks": ["Plane-wave PAW DFT. rev-vdW-DF2 made the structures and vibrations, from starts that learned potentials proposed, and r²SCAN+rVV10, optB88-vdW and RPBE are single points on those structures. optB88-vdW is close kin to rev-vdW-DF2, so their agreement shows little. RPBE has no dispersion, so it binds large fragments too weakly, to the slab and to each other. A star marks what is adsorbed. Energies are electronic, with no zero-point energy unless they say so. PET-MAD ran with D3 dispersion. A covered cell keeps its whole layer, and no barrier to getting through that is counted. Against 15 barriers of small molecules on Ru, Rh, Ir and NiAl, derived from measurements (three are those of functionals that match molecular beams, one of them RPBE), the mean absolute error was 0.41 eV (46% of the mean size) in rev-vdW-DF2, 0.50 (55%) in r²SCAN+rVV10, 0.35 (39%) in optB88-vdW and 0.16 (18%) in RPBE. On average rev-vdW-DF2 put the 7 from the gas 0.56 eV (77%) too low, the 5 splittings on the surface 0.29 eV (31%) too low and the 3 recombinations 0.28 eV (22%) too high. In rev-vdW-DF2, 29 differences between them of over 0.2 eV (0.87 on average) were 58% off, and 86% had the right sign. So rev-vdW-DF2 missed our pass mark (0.2 eV and 25%, with differences under 50% off and 85% right in sign). RPBE met it. Trends between faces are barely tested. No measured case had a halogen, a precursor or a large ligand, or was on Mo or a silicide. That check is of clean faces. Among spectators only two values were checked, water's binding among O on Ru and CO's barrier to burning among O on Rh (with 0.44 of a layer, against the measured 0.5), and the mean absolute error was 0.18 eV (20% of the mean size) in rev-vdW-DF2, 0.33 (37%) in r²SCAN+rVV10, 0.18 (21%) in optB88-vdW and 0.27 (30%) in RPBE. These are too few for a pass."], "members": [{"member": "none", "rev-vdW-DF2": 0.22, "r²SCAN+rVV10": 0.11, "optB88-vdW": 0.37, "RPBE": 0.39}, {"member": "SiCl*, 6 in the cell, or 5.7 a nm²", "note": "Its own record lists doubts. ", "rev-vdW-DF2": 0.1, "r²SCAN+rVV10": 0.15, "optB88-vdW": 0.09, "RPBE": 0.13}, {"member": "Si*, 14 in the cell, or 13.4 a nm²", "note": "Its own record lists doubts.", "rev-vdW-DF2": 0.58, "r²SCAN+rVV10": 0.73, "optB88-vdW": 0.64, "RPBE": 0.82}], "agreement": {"margin": 0.05, "all methods but RPBE": {"on_each_member's_sign": {"agree": 3, "disagree": 0}, "on_each_pair's_order": {"agree": 2, "disagree": 0, "too_close_to_tell": 1}}, "all methods": {"on_each_member's_sign": {"agree": 3, "disagree": 0}, "on_each_pair's_order": {"agree": 2, "disagree": 0, "too_close_to_tell": 1}}, "r²SCAN+rVV10 against rev-vdW-DF2": {"on_each_member's_sign": {"agree": 3, "disagree": 0}, "on_each_pair's_order": {"agree": 2, "disagree": 0, "too_close_to_tell": 1}, "mean_difference": 0.03, "mean_absolute_difference_as_percent_of_the_mean_size": 34.4, "mean_absolute_difference_in_changes_between_members_as_percent_of_their_mean_size": 54.2}, "optB88-vdW against rev-vdW-DF2": {"on_each_member's_sign": {"agree": 3, "disagree": 0}, "on_each_pair's_order": {"agree": 3, "disagree": 0}, "mean_difference": 0.0667, "mean_absolute_difference_as_percent_of_the_mean_size": 24.4, "mean_absolute_difference_in_changes_between_members_as_percent_of_their_mean_size": 33.3}, "RPBE against rev-vdW-DF2": {"on_each_member's_sign": {"agree": 3, "disagree": 0}, "on_each_pair's_order": {"agree": 3, "disagree": 0}, "mean_difference": 0.147, "mean_absolute_difference_as_percent_of_the_mean_size": 48.9, "mean_absolute_difference_in_changes_between_members_as_percent_of_their_mean_size": 43.7}}}]}